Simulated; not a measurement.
{"formula": "LaRhTeO6", "space_group": "P-31c", "property": "orbital make-up of the electronic states", "method": {"name": "r²SCAN, with Löwdin's projections of the states", "program": "our DFT code", "known_error": "In our tests on 61 crystals, our DFT code and VASP agreed within 0.05 eV on a centre and 1 point on a share nine times in ten, but another choice of orbitals often changes a share by 10 to 60% of itself, and typically moves a centre by 0.1 eV, or by 0.3 for an early metal's d and 0.7 for a metal's p."}, "notes": ["Our DFT code projects the states on free atoms' orbitals, made orthogonal by Löwdin's method, and our own script averages over energy, so counts and shares are approximate.", "A shell's centre is the mean energy of the middle 80% of its filled states, over all its element's atoms, and its marks are the means around their 10% and 90% points. Its count includes its share of the bonds, so a formally empty shell has one too.", "What a shell has below the lowest energy that is counted, as in the 2s bands of N, O and F, is left out, so its count can be short.", "Energies are from the valence-band top, and states are counted down to −12 eV, or −17 for Te 5s. A shell may have gaps between its marks, so its centre is a mean and needn't be a level. Weight in a distant band can pull a mark far out, and the centre too.", "The shares of the highest filled and the lowest empty state are means over any states that are degenerate with them. Those within 0.3 eV can differ, since a flatter band nearby can outweigh that state.", "The rest of the states lies in shells that aren't named, such as most elements' outer s, or in no orbital, as between the atoms. Most metals' empty p shells aren't projected on, so their neighbours' counts and shares take in part of that weight.", "The d shell of La is wide enough to take in part of the neighbours' states, so its weight in the filled states can be too high.", "The f shell of La is empty in the free atom, so its count is mixed in from other states, and its weight in the filled states depends much on the projection.", "These states are calculated without spin–orbit coupling, which would split Te 5p.", "The remaining notes are on the crystal's structure and ground state.", "In our tests on compounds of Rh, Ir, Pd, Pt or Au with oxygen or a halogen, the gap in r²SCAN was typically 30 to 50% narrower than HSE06's, which may itself be too wide."], "structure": {"cell": {"a": 5.238, "c": 10.396}, "sites": [["La", "2b", 0, 0, 0], ["Rh", "2c", "1/3", "2/3", 0.25], ["Te", "2d", "2/3", "1/3", 0.25], ["O", "12i", 0.0135, 0.3723, 0.6457]], "relaxed_in": "r²SCAN", "starting_structure": "a calculated one from the Alexandria database"}, "values": {"filled_shells": {"La 5d": {"electrons_per_atom": 1.0, "centre_eV": -4.24, "lower_mark_eV": -6.9, "upper_mark_eV": -1.7}, "La 4f": {"electrons_per_atom": 0.2, "centre_eV": -2.99, "lower_mark_eV": -5.7, "upper_mark_eV": -0.5}, "Rh 4d": {"electrons_per_atom": 7.3, "centre_eV": -1.98, "lower_mark_eV": -5.8, "upper_mark_eV": -0.1}, "Te 5s": {"electrons_per_atom": 0.8, "centre_eV": -10.28, "lower_mark_eV": -11.2, "upper_mark_eV": -5.6}, "Te 5p": {"electrons_per_atom": 1.2, "centre_eV": -6.56, "lower_mark_eV": -7.0, "upper_mark_eV": -4.1}, "O 2p": {"electrons_per_atom": 4.9, "centre_eV": -3.75, "lower_mark_eV": -6.5, "upper_mark_eV": -1.7}}, "shares_within_0.3_eV_of_the_valence_band_top_percent": {"Rh 4d": 66, "O 2p": 30, "La 5d": 1, "Te 5p": 1, "La 4f": 1, "the rest": 1}, "shares_within_0.3_eV_of_the_conduction_band_bottom_percent": {"Rh 4d": 54, "O 2p": 26, "La 5d": 5, "Te 5p": 3, "La 4f": 2, "Te 5s": 1, "the rest": 10}, "shares_of_the_highest_filled_state_percent": {"Rh 4d": 63, "O 2p": 34, "La 5d": 1, "the rest": 1}, "shares_of_the_lowest_empty_state_percent": {"Rh 4d": 55, "O 2p": 22, "La 5d": 6, "Te 5p": 3, "Te 5s": 2, "La 4f": 1, "the rest": 11}}, "ground_state": {"method": "r²SCAN", "program": "our DFT code", "energy_above_hull_meV_per_atom": 0, "magnetic_order": "none"}, "run_times": {"this_property": ["Our DFT code, r²SCAN single point with density of states (18 atoms, 108 k-points, 864-point k-mesh for the density of states): 19 s on 16 vCPUs (AMD EPYC)."]}}